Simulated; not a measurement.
{"formula": "Ba2GaAsO", "space_group": "P2_1/m", "property": "electric field gradients and quadrupole couplings", "method": {"name": "r²SCAN+rVV10", "program": "dft", "known_error": "In our tests on 74 crystals, 83 quadrupole couplings of various elements lay typically 10% from the measured ones, and within 25% four times in five, though small ones can be far off."}, "notes": ["The gradients are for atoms at rest. Vzz is the tensor's principal value of largest size. A coupling is the size of eQVzz/h, for the isotope's tabulated quadrupole moment Q (Stone, IAEA, INDC(NDS)-0833, 2021). A site's number counts its element's sites in the structure's order."], "caution": "Some of these results are doubtful; see the notes after them.", "values": {"sites": {"Ba1": {"Vzz_1e21_V_per_m2": -6.27, "asymmetry": 0.14, "isotope": "137Ba", "quadrupole_coupling_size_MHz": 35.8, "highest_NQR_line_MHz": 18.0}, "Ba2": {"Vzz_1e21_V_per_m2": 17.0, "asymmetry": 0.95, "isotope": "137Ba", "quadrupole_coupling_size_MHz": 97.2, "highest_NQR_line_MHz": 55.4}, "Ga": {"Vzz_1e21_V_per_m2": -10.9, "asymmetry": 0.21, "isotope": "69Ga", "quadrupole_coupling_size_MHz": 44.9, "highest_NQR_line_MHz": 22.6}, "As": {"Vzz_1e21_V_per_m2": -11.9, "asymmetry": 0.62, "Vzz_axis": "at 89° to its shortest bond (to Ga)", "isotope": "75As", "quadrupole_coupling_size_MHz": 89.5, "highest_NQR_line_MHz": 47.6}, "O": {"Vzz_1e21_V_per_m2": 4.74, "asymmetry": 0.42, "isotope": "17O", "quadrupole_coupling_size_MHz": 2.94, "highest_NQR_line_MHz": 0.853}}}, "structure": {"cell": {"a": 6.519, "b": 4.44, "c": 9.445, "beta": 100.71}, "sites": [["Ba", "2e", 0.1923, 0.25, 0.401], ["Ba", "2e", 0.6995, 0.25, 0.9379], ["Ga", "2e", 0.6692, 0.25, 0.3177], ["As", "2e", 0.1481, 0.25, 0.7795], ["O", "2e", 0.4045, 0.25, 0.1934]], "relaxed_in": "r²SCAN+rVV10", "starting_structure": "a calculated one from the Alexandria database"}, "ground_state": {"method": "r²SCAN+rVV10", "program": "dft", "energy_above_hull_meV_per_atom": 67, "magnetic_order": "none"}, "notes_on_the_results": {"notes": ["By Löwdin's projections, As's p orbital along the axis of Vzz holds 1.41 electrons, and the two across it 1.22 each on average. These counts move charge from anions to cations, so they compare only between sites with like neighbours, and to about 0.03 electron. In our tests an imbalance of under 0.2 electron followed the gradient poorly.", "Where the asymmetry is near 1, Vzz's sign and axis say little.", "The remaining notes are on the crystal's structure and ground state.", "In r²SCAN+rVV10, a gap as narrow as this crystal's is often half the real one, or less."]}, "run_times": {"this_property": ["r²SCAN+rVV10 single point with electric field gradients (10 atoms, 144 k-points): 10 s on 16 vCPUs (AMD EPYC).", "r²SCAN+rVV10 single point (10 atoms, 144 k-points): 10 s on 16 vCPUs (AMD EPYC).", "Together these used 5.3 vCPU-minutes."]}}